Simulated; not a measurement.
{"material": "amorphous La₀.₆Ta₀.₄O₁.₉ on GaAs", "family": "amorphous insulators on silicon, germanium and other cubic channels", "design": {"channel": "GaAs", "host": "La", "guest": "Ta", "share": 0.4, "nitrogen": 0}, "what": "one periodic stack of amorphous La₀.₆Ta₀.₄O₁.₉ and GaAs(001), with two interfaces", "formula": "Ga48La24Ta16As40O88", "method": "A stack is periodic, with two abrupt interfaces on GaAs(001), and has no native oxide, interlayer, hydrogen or fixed charge. Both of the channel's faces end in Ga. The insulator has just enough extra anions to take the electrons of the faces' cut bonds. The insulator was melted and quenched between the faces by the learned potential PET-MAD, with every mass set to 25 u, under restraints that keep the channel whole, its back bonds free of anions, the anions apart and the film unpolarised. Then r²SCAN relaxed it for up to about eight steps at one k-point, with the channel's inner planes held, and lined up the two sides by the potentials at their atoms. The insulator's edges are medians over 6 cells of the glass alone, which PET-MAD quenched and r²SCAN relaxed. They are from PBE0 with 1/ε∞ of exact exchange, in one snapshot of PET-MAD's zero-point and 300 K vibrations. The channel's edges are HSE06's at r²SCAN's lattice, with the valence edge raised as spin–orbit coupling raises r²SCAN's. The code is our DFT code, but for the channel's lattice and spin–orbit shift and the glass's ε∞, which are VASP's.", "check_against_measurements": {"summary": "This method failed its check, against internal photoemission from one group on 12 channels and photoemission from seven groups on silicon. Between channels, a change in the insulator's conduction edge over the channel's valence edge was 0.68 eV off (root mean square), where 0.5 was allowed and predicting no change gives 0.70. A change of insulator was 0.69 eV off for electrons, against 0.64, and 0.87 for holes, against 0.92. Without silica, both were about twice as far off as predicting no change. Against internal photoemission, the conduction edges of insulators other than silica lay 0.5 eV too low on silicon, on average, and 0.5 eV too high on germanium. Barriers for holes were 0.7 eV too high on average, and Al₂O₃'s and HfO₂'s on silicon 0.9 to 2.3 eV too high. Nine of the alloy channels weren't compared, SiGe among them. The channel's gap, which the barrier for electrons subtracts, is unchecked, as are the density, the permittivity and the bonds.", "properties": {}}, "caveats": ["The potential feels no long-range field, and it sets where the ions near the interface end up, and so the interface's dipole. Melting eight pairs again in r²SCAN moved their mean barriers by up to 0.7 eV, and the standard errors leave that out.", "A stack has a gap if r²SCAN gives it over 0.3 eV at its one k-point. The others are averaged in, and the mean is unsound if they are the majority.", "By our own rule, a cell is partly crystallised if its cations' strongest Bragg peak is over half a perfect crystal's. Glassy ones have 0.15 to 0.4 of it, and some lie between.", "The hybrid's gaps of these glasses can miss those of real films by about 2 eV either way. Silica's is 9.9 eV against a measured 8.9 (Afanas'ev and Stesmans, 2000)."], "against_photoemission": "This very pair wasn't compared. In the check's AlLaO₃ on GaAs, the insulator's conduction edge over the channel's valence edge is 0.48 eV above one group's measured value, and the barrier for holes is 0.13 eV below what follows from that group's gap of the insulator. This design may miss by another amount.", "this_stack": {"electron_barrier_ev": 1.894, "hole_barrier_ev": 2.747, "r2scan_gap_at_one_k_point_ev": 1.849}, "mean_of_all_stacks": {"electron_barrier_ev": 2.02, "hole_barrier_ev": 2.621, "percent_with_a_gap": 100.0}, "partly_crystallised": false, "strongest_bragg_peak_of_the_cations": 0.231, "mean_atom_of_the_channel_faces": {"bonds_to_insulator_anions": 1.938, "bonds_to_insulator_cations": 0.0, "bonds_along_the_face": 0.0, "share_with_under_four_bonds": 0.062}, "largest_force_left_ev_angstrom": 0.499, "quench_ps": 13.8, "structure_from_learned_potential": {"lattice_angstrom": [[11.336, 0.0, 0.0], [0.0, 11.336, 0.0], [0.0, 0.0, 32.22]], "sites_fractional": [["Ga", 0.9671, 0.9975, 0.4436], ["Ga", 0.2672, 0.2615, 0.4383], ["Ga", 0.0128, 0.5364, 0.4415], ["Ga", 0.2205, 0.7275, 0.4235], ["Ga", 0.5347, 0.0208, 0.4351], ["Ga", 0.7199, 0.2485, 0.4427], ["Ga", 0.4763, 0.473, 0.4482], ["Ga", 0.7938, 0.775, 0.4344], ["As", 0.1211, 0.3791, 0.4011], ["As", 0.3785, 0.1221, 0.3948], ["As", 0.1206, 0.8946, 0.3965], ["As", 0.3828, 0.6184, 0.3978], ["As", 0.6181, 0.385, 0.3973], ["As", 0.8634, 0.1332, 0.3982], ["As", 0.6386, 0.8774, 0.394], ["As", 0.881, 0.6265, 0.3914], ["Ga", 0.999, 0.2513, 0.3542], ["Ga", 0.2528, 0.0019, 0.3508], ["Ga", 0.0048, 0.7574, 0.3505], ["Ga", 0.2491, 0.498, 0.3528], ["Ga", 0.5023, 0.2528, 0.3521], ["Ga", 0.7544, 0.0067, 0.3502], ["Ga", 0.5029, 0.7508, 0.3524], ["Ga", 0.7482, 0.4998, 0.3515], ["As", 0.125, 0.125, 0.3079], ["As", 0.375, 0.375, 0.3079], ["As", 0.125, 0.625, 0.3079], ["As", 0.375, 0.875, 0.3079], ["As", 0.625, 0.125, 0.3079], ["As", 0.875, 0.375, 0.3079], ["As", 0.625, 0.625, 0.3079], ["As", 0.875, 0.875, 0.3079], ["Ga", 0.0, 0.0, 0.2639], ["Ga", 0.25, 0.25, 0.2639], ["Ga", 0.0, 0.5, 0.2639], ["Ga", 0.25, 0.75, 0.2639], ["Ga", 0.5, 0.0, 0.2639], ["Ga", 0.75, 0.25, 0.2639], ["Ga", 0.5, 0.5, 0.2639], ["Ga", 0.75, 0.75, 0.2639], ["As", 0.125, 0.375, 0.2199], ["As", 0.375, 0.125, 0.2199], ["As", 0.125, 0.875, 0.2199], ["As", 0.375, 0.625, 0.2199], ["As", 0.625, 0.375, 0.2199], ["As", 0.875, 0.125, 0.2199], ["As", 0.625, 0.875, 0.2199], ["As", 0.875, 0.625, 0.2199], ["Ga", 0.0, 0.25, 0.1759], ["Ga", 0.25, 0.0, 0.1759], ["Ga", 0.0, 0.75, 0.1759], ["Ga", 0.25, 0.5, 0.1759], ["Ga", 0.5, 0.25, 0.1759], ["Ga", 0.75, 0.0, 0.1759], ["Ga", 0.5, 0.75, 0.1759], ["Ga", 0.75, 0.5, 0.1759], ["As", 0.125, 0.125, 0.1319], ["As", 0.375, 0.375, 0.1319], ["As", 0.125, 0.625, 0.1319], ["As", 0.375, 0.875, 0.1319], ["As", 0.625, 0.125, 0.1319], ["As", 0.875, 0.375, 0.1319], ["As", 0.625, 0.625, 0.1319], ["As", 0.875, 0.875, 0.1319], ["Ga", 0.9973, 0.9995, 0.0888], ["Ga", 0.2544, 0.2464, 0.0859], ["Ga", 0.0004, 0.4985, 0.0871], ["Ga", 0.2477, 0.7488, 0.0877], ["Ga", 0.4972, 0.0039, 0.0874], ["Ga", 0.7494, 0.2494, 0.0865], ["Ga", 0.4994, 0.4972, 0.0876], ["Ga", 0.7544, 0.7458, 0.0896], ["As", 0.1262, 0.3724, 0.0397], ["As", 0.3748, 0.1209, 0.0384], ["As", 0.1139, 0.8673, 0.046], ["As", 0.3701, 0.618, 0.0426], ["As", 0.616, 0.3684, 0.041], ["As", 0.8771, 0.1243, 0.0429], ["As", 0.6316, 0.8766, 0.0484], ["As", 0.8692, 0.6166, 0.0434], ["Ga", 0.0281, 0.2155, 0.9976], ["Ga", 0.2201, 0.002, 0.0023], ["Ga", 0.9731, 0.7641, 0.0006], ["Ga", 0.2736, 0.4746, 0.9953], ["Ga", 0.4818, 0.2666, 0.9917], ["Ga", 0.7665, 0.98, 0.0015], ["Ga", 0.5236, 0.73, 0.01], ["Ga", 0.7187, 0.5118, 0.9991], ["Ta", 0.9217, 0.5211, 0.6031], ["O", 0.3463, 0.6362, 0.785], ["La", 0.0509, 0.7039, 0.5261], ["O", 0.9612, 0.2582, 0.9476], ["O", 0.8445, 0.8511, 0.8769], ["O", 0.5944, 0.9262, 0.6284], ["O", 0.3807, 0.3402, 0.7735], ["O", 0.2371, 0.1665, 0.4844], ["O", 0.0802, 0.9423, 0.894], ["La", 0.0778, 0.4021, 0.7107], ["O", 0.4408, 0.1036, 0.7487], ["O", 0.3156, 0.5382, 0.614], ["O", 0.5512, 0.2551, 0.8481], ["La", 0.7014, 0.7749, 0.9275], ["O", 0.0104, 0.1865, 0.6957], ["O", 0.003, 0.0898, 0.4887], ["La", 0.4559, 0.5083, 0.7437], ["Ta", 0.1906, 0.1126, 0.6793], ["La", 0.2442, 0.8975, 0.597], ["O", 0.3578, 0.3572, 0.9694], ["O", 0.4045, 0.7606, 0.6217], ["La", 0.1813, 0.3725, 0.5972], ["O", 0.6031, 0.1465, 0.4627], ["O", 0.0875, 0.5519, 0.7703], ["O", 0.8726, 0.1375, 0.6149], ["O", 0.069, 0.541, 0.571], ["Ta", 0.7259, 0.6415, 0.7756], ["O", 0.0723, 0.2156, 0.5584], ["O", 0.9084, 0.8576, 0.4616], ["La", 0.0243, 0.744, 0.886], ["O", 0.3591, 0.8762, 0.8065], ["O", 0.7794, 0.3539, 0.8384], ["O", 0.8464, 0.158, 0.7786], ["O", 0.5862, 0.567, 0.7979], ["La", 0.4179, 0.6246, 0.5552], ["O", 0.9465, 0.9887, 0.7285], ["O", 0.0979, 0.0173, 0.646], ["Ta", 0.7205, 0.2127, 0.8127], ["O", 0.5476, 0.8755, 0.8878], ["O", 0.655, 0.5609, 0.7226], ["La", 0.2145, 0.9776, 0.8431], ["O", 0.1172, 0.0969, 0.9738], ["O", 0.8861, 0.4708, 0.7145], ["O", 0.6356, 0.0616, 0.8145], ["Ta", 0.897, 0.0775, 0.6674], ["Ta", 0.2936, 0.6406, 0.6595], ["O", 0.5055, 0.8172, 0.962], ["O", 0.7748, 0.4826, 0.6368], ["O", 0.7678, 0.4661, 0.9467], ["O", 0.5289, 0.2951, 0.6503], ["O", 0.3875, 0.3432, 0.4654], ["Ta", 0.6314, 0.8571, 0.5135], ["La", 0.7795, 0.8192, 0.6044], ["La", 0.359, 0.2448, 0.8993], ["La", 0.5551, 0.1114, 0.6865], ["O", 0.8463, 0.5878, 0.8076], ["Ta", 0.5362, 0.3449, 0.5955], ["O", 0.6165, 0.2369, 0.5625], ["O", 0.0533, 0.2833, 0.7712], ["O", 0.3243, 0.7628, 0.8894], ["La", 0.9761, 0.4357, 0.8248], ["O", 0.2905, 0.0691, 0.5545], ["O", 0.1819, 0.7694, 0.7381], ["La", 0.9732, 0.4682, 0.9496], ["O", 0.9274, 0.557, 0.4883], ["O", 0.092, 0.9411, 0.5479], ["O", 0.9104, 0.6576, 0.6496], ["La", 0.8178, 0.9432, 0.8154], ["O", 0.0363, 0.0439, 0.8098], ["O", 0.5808, 0.4961, 0.5805], ["O", 0.616, 0.2651, 0.7699], ["O", 0.5784, 0.7652, 0.5558], ["La", 0.6418, 0.4451, 0.8872], ["La", 0.0003, 0.799, 0.6997], ["La", 0.9348, 0.0534, 0.9219], ["O", 0.6322, 0.6384, 0.9823], ["O", 0.4107, 0.4742, 0.8837], ["Ta", 0.2542, 0.5133, 0.8907], ["O", 0.5317, 0.8999, 0.7069], ["Ta", 0.0124, 0.1229, 0.7608], ["O", 0.3317, 0.0329, 0.6675], ["O", 0.7529, 0.1097, 0.6899], ["O", 0.1335, 0.6427, 0.4597], ["Ta", 0.7903, 0.5716, 0.6857], ["O", 0.8601, 0.6547, 0.5667], ["O", 0.9935, 0.6798, 0.9531], ["O", 0.5076, 0.9468, 0.4886], ["O", 0.631, 0.6371, 0.8826], ["O", 0.8865, 0.913, 0.6528], ["O", 0.1028, 0.7957, 0.8175], ["O", 0.5265, 0.543, 0.4952], ["O", 0.1904, 0.3671, 0.8826], ["Ta", 0.4559, 0.2099, 0.7938], ["O", 0.3895, 0.3263, 0.5689], ["Ta", 0.39, 0.8739, 0.9247], ["O", 0.2079, 0.5423, 0.9464], ["La", 0.4375, 0.1783, 0.5154], ["O", 0.535, 0.2326, 0.9383], ["O", 0.2509, 0.74, 0.5479], ["La", 0.4908, 0.7296, 0.8368], ["O", 0.8579, 0.4058, 0.566], ["O", 0.2529, 0.5233, 0.6971], ["O", 0.6666, 0.7068, 0.654], ["O", 0.0245, 0.429, 0.6387], ["O", 0.1707, 0.7453, 0.6493], ["La", 0.3481, 0.9086, 0.7403], ["La", 0.8412, 0.2059, 0.5476], ["O", 0.8014, 0.1152, 0.8633], ["Ta", 0.5351, 0.8027, 0.6599], ["O", 0.1838, 0.5983, 0.8477], ["La", 0.607, 0.0745, 0.8935], ["O", 0.9748, 0.5278, 0.8849], ["O", 0.7227, 0.0161, 0.9475], ["O", 0.7033, 0.7378, 0.4814], ["O", 0.4208, 0.693, 0.6957], ["O", 0.1778, 0.0708, 0.7371], ["O", 0.3747, 0.0312, 0.9033], ["O", 0.8278, 0.7053, 0.7284], ["O", 0.2141, 0.2672, 0.6608], ["O", 0.3361, 0.1568, 0.8308], ["La", 0.7413, 0.5193, 0.5164], ["O", 0.2754, 0.8936, 0.9649], ["Ta", 0.1831, 0.6757, 0.7875], ["Ta", 0.1352, 0.0933, 0.5275], ["O", 0.7722, 0.3202, 0.4898], ["O", 0.6799, 0.7878, 0.7958], ["O", 0.8782, 0.8792, 0.9769], ["O", 0.742, 0.9475, 0.5395]]}, "structure_after_r2scan": {"lattice_angstrom": [[11.336, 0.0, 0.0], [0.0, 11.336, 0.0], [0.0, 0.0, 32.22]], "sites_fractional": [["Ga", 0.9679, 0.9922, 0.4451], ["Ga", 0.2679, 0.2544, 0.4397], ["Ga", 0.0139, 0.5314, 0.4421], ["Ga", 0.2213, 0.7243, 0.4242], ["Ga", 0.5358, 0.016, 0.4362], ["Ga", 0.7213, 0.2439, 0.4438], ["Ga", 0.4753, 0.4663, 0.4493], ["Ga", 0.7941, 0.7697, 0.4357], ["As", 0.1225, 0.3746, 0.402], ["As", 0.3801, 0.1188, 0.3954], ["As", 0.1209, 0.8918, 0.3972], ["As", 0.3829, 0.6151, 0.3983], ["As", 0.6189, 0.3814, 0.3982], ["As", 0.8646, 0.1294, 0.3993], ["As", 0.6395, 0.8736, 0.3947], ["As", 0.8817, 0.623, 0.3919], ["Ga", 0.9984, 0.2495, 0.3546], ["Ga", 0.2525, 0.001, 0.3511], ["Ga", 0.0036, 0.7556, 0.3509], ["Ga", 0.2477, 0.4961, 0.3532], ["Ga", 0.5021, 0.2514, 0.3525], ["Ga", 0.7538, 0.0053, 0.3508], ["Ga", 0.5019, 0.7494, 0.3528], ["Ga", 0.7469, 0.4983, 0.3518], ["As", 0.125, 0.125, 0.3079], ["As", 0.375, 0.375, 0.3079], ["As", 0.125, 0.625, 0.3079], ["As", 0.375, 0.875, 0.3079], ["As", 0.625, 0.125, 0.3079], ["As", 0.875, 0.375, 0.3079], ["As", 0.625, 0.625, 0.3079], ["As", 0.875, 0.875, 0.3079], ["Ga", 0.0, 0.0, 0.2639], ["Ga", 0.25, 0.25, 0.2639], ["Ga", 0.0, 0.5, 0.2639], ["Ga", 0.25, 0.75, 0.2639], ["Ga", 0.5, 0.0, 0.2639], ["Ga", 0.75, 0.25, 0.2639], ["Ga", 0.5, 0.5, 0.2639], ["Ga", 0.75, 0.75, 0.2639], ["As", 0.125, 0.375, 0.2199], ["As", 0.375, 0.125, 0.2199], ["As", 0.125, 0.875, 0.2199], ["As", 0.375, 0.625, 0.2199], ["As", 0.625, 0.375, 0.2199], ["As", 0.875, 0.125, 0.2199], ["As", 0.625, 0.875, 0.2199], ["As", 0.875, 0.625, 0.2199], ["Ga", 0.0, 0.25, 0.1759], ["Ga", 0.25, 0.0, 0.1759], ["Ga", 0.0, 0.75, 0.1759], ["Ga", 0.25, 0.5, 0.1759], ["Ga", 0.5, 0.25, 0.1759], ["Ga", 0.75, 0.0, 0.1759], ["Ga", 0.5, 0.75, 0.1759], ["Ga", 0.75, 0.5, 0.1759], ["As", 0.125, 0.125, 0.1319], ["As", 0.375, 0.375, 0.1319], ["As", 0.125, 0.625, 0.1319], ["As", 0.375, 0.875, 0.1319], ["As", 0.625, 0.125, 0.1319], ["As", 0.875, 0.375, 0.1319], ["As", 0.625, 0.625, 0.1319], ["As", 0.875, 0.875, 0.1319], ["Ga", 0.9942, 0.0015, 0.0883], ["Ga", 0.2528, 0.2473, 0.0856], ["Ga", 0.0005, 0.4989, 0.0863], ["Ga", 0.2453, 0.7508, 0.0875], ["Ga", 0.4948, 0.0065, 0.0873], ["Ga", 0.7449, 0.2542, 0.0862], ["Ga", 0.4986, 0.4974, 0.0871], ["Ga", 0.755, 0.7471, 0.0894], ["As", 0.1264, 0.3728, 0.0397], ["As", 0.3677, 0.1191, 0.0382], ["As", 0.1057, 0.8639, 0.0462], ["As", 0.3706, 0.6231, 0.0438], ["As", 0.6098, 0.3674, 0.0398], ["As", 0.8757, 0.1316, 0.0436], ["As", 0.6344, 0.8839, 0.05], ["As", 0.87, 0.6195, 0.0428], ["Ga", 0.0272, 0.2155, 0.9966], ["Ga", 0.2136, 0.9963, 0.0025], ["Ga", 0.968, 0.7678, 0.9961], ["Ga", 0.2731, 0.4825, 0.9965], ["Ga", 0.4672, 0.264, 0.9904], ["Ga", 0.7624, 0.994, 0.0016], ["Ga", 0.5243, 0.7384, 0.0123], ["Ga", 0.7155, 0.5164, 0.0004], ["Ta", 0.9225, 0.5154, 0.6048], ["O", 0.354, 0.6187, 0.7927], ["La", 0.0535, 0.6958, 0.527], ["O", 0.9637, 0.2614, 0.9471], ["O", 0.8229, 0.8836, 0.8742], ["O", 0.5983, 0.9181, 0.6316], ["O", 0.3973, 0.3351, 0.7863], ["O", 0.2376, 0.1557, 0.4853], ["O", 0.0671, 0.9289, 0.8945], ["La", 0.0836, 0.4015, 0.7101], ["O", 0.4499, 0.1126, 0.7428], ["O", 0.3243, 0.5265, 0.6149], ["O", 0.5965, 0.2837, 0.8536], ["La", 0.6981, 0.7965, 0.9318], ["O", 0.0126, 0.1813, 0.697], ["O", 0.0024, 0.0818, 0.4911], ["La", 0.4693, 0.4958, 0.7517], ["Ta", 0.1898, 0.1077, 0.6796], ["La", 0.2432, 0.8858, 0.6], ["O", 0.3601, 0.3724, 0.9692], ["O", 0.4084, 0.7536, 0.6242], ["La", 0.1841, 0.3667, 0.5968], ["O", 0.6048, 0.1418, 0.4633], ["O", 0.1052, 0.5736, 0.7702], ["O", 0.8691, 0.1224, 0.6163], ["O", 0.0693, 0.5331, 0.5718], ["Ta", 0.7363, 0.6501, 0.7779], ["O", 0.0757, 0.2035, 0.5607], ["O", 0.9071, 0.8535, 0.4631], ["La", 0.9797, 0.7436, 0.8751], ["O", 0.3273, 0.8434, 0.8084], ["O", 0.8196, 0.3731, 0.8273], ["O", 0.849, 0.1565, 0.7788], ["O", 0.6092, 0.5627, 0.8049], ["La", 0.4233, 0.6187, 0.5561], ["O", 0.9544, 0.9842, 0.734], ["O", 0.093, 0.0064, 0.6493], ["Ta", 0.7363, 0.2366, 0.8159], ["O", 0.5349, 0.8756, 0.8894], ["O", 0.6663, 0.5597, 0.7278], ["La", 0.207, 0.975, 0.8482], ["O", 0.108, 0.0893, 0.9753], ["O", 0.8989, 0.4818, 0.7194], ["O", 0.6229, 0.0794, 0.8105], ["Ta", 0.9003, 0.0683, 0.6691], ["Ta", 0.3039, 0.6265, 0.6612], ["O", 0.5067, 0.8379, 0.9668], ["O", 0.7822, 0.4734, 0.6417], ["O", 0.7713, 0.4637, 0.9506], ["O", 0.533, 0.2829, 0.6491], ["O", 0.3853, 0.3383, 0.4673], ["Ta", 0.6346, 0.8521, 0.5143], ["La", 0.7827, 0.8163, 0.6063], ["La", 0.3807, 0.2982, 0.8885], ["La", 0.5618, 0.0932, 0.6781], ["O", 0.8631, 0.6277, 0.8125], ["Ta", 0.5389, 0.3369, 0.5949], ["O", 0.6176, 0.2257, 0.5628], ["O", 0.0556, 0.2916, 0.7719], ["O", 0.3274, 0.7354, 0.8963], ["La", 0.0151, 0.4553, 0.823], ["O", 0.2931, 0.0574, 0.5559], ["O", 0.2024, 0.7784, 0.7382], ["La", 0.978, 0.4713, 0.948], ["O", 0.9304, 0.5497, 0.4893], ["O", 0.0937, 0.93, 0.5498], ["O", 0.9162, 0.6527, 0.6509], ["La", 0.797, 0.957, 0.8082], ["O", 0.0483, 0.0685, 0.8145], ["O", 0.5864, 0.488, 0.5806], ["O", 0.6271, 0.2831, 0.7717], ["O", 0.5813, 0.7623, 0.557], ["La", 0.7019, 0.4704, 0.8817], ["La", 0.0103, 0.7931, 0.7031], ["La", 0.926, 0.0535, 0.9187], ["O", 0.6322, 0.6472, 0.9845], ["O", 0.4139, 0.5091, 0.8831], ["Ta", 0.2603, 0.5589, 0.8944], ["O", 0.5264, 0.8889, 0.7087], ["Ta", 0.0144, 0.1285, 0.7629], ["O", 0.328, 0.0212, 0.668], ["O", 0.7562, 0.0979, 0.6928], ["O", 0.1345, 0.6379, 0.4598], ["Ta", 0.7966, 0.5712, 0.6883], ["O", 0.8607, 0.6485, 0.5686], ["O", 0.9719, 0.6893, 0.9466], ["O", 0.5098, 0.9432, 0.4901], ["O", 0.6527, 0.6563, 0.8854], ["O", 0.8861, 0.9028, 0.6576], ["O", 0.0912, 0.8083, 0.8153], ["O", 0.5277, 0.5361, 0.496], ["O", 0.1984, 0.4058, 0.8836], ["Ta", 0.4859, 0.1965, 0.7912], ["O", 0.3919, 0.3164, 0.5688], ["Ta", 0.3829, 0.8662, 0.9281], ["O", 0.2054, 0.5598, 0.9504], ["La", 0.4387, 0.1678, 0.5163], ["O", 0.5091, 0.2175, 0.9379], ["O", 0.2521, 0.7294, 0.551], ["La", 0.4972, 0.7165, 0.8412], ["O", 0.8565, 0.3987, 0.5686], ["O", 0.2611, 0.5111, 0.699], ["O", 0.6741, 0.6996, 0.6562], ["O", 0.0285, 0.4236, 0.6394], ["O", 0.1787, 0.7317, 0.6526], ["La", 0.3506, 0.9243, 0.7439], ["La", 0.8451, 0.1982, 0.5484], ["O", 0.7927, 0.1322, 0.8613], ["Ta", 0.5378, 0.7891, 0.6626], ["O", 0.1612, 0.6184, 0.8513], ["La", 0.5904, 0.0795, 0.891], ["O", 0.9309, 0.5173, 0.8843], ["O", 0.7159, 0.0273, 0.9474], ["O", 0.7047, 0.7303, 0.4827], ["O", 0.4392, 0.6663, 0.6957], ["O", 0.1852, 0.0778, 0.7384], ["O", 0.3497, 0.0131, 0.9058], ["O", 0.8319, 0.7128, 0.73], ["O", 0.2158, 0.2601, 0.6598], ["O", 0.3933, 0.1401, 0.837], ["La", 0.743, 0.5125, 0.5174], ["O", 0.2721, 0.8761, 0.9704], ["Ta", 0.2006, 0.6983, 0.7906], ["Ta", 0.1378, 0.0825, 0.529], ["O", 0.775, 0.3132, 0.4912], ["O", 0.6682, 0.7926, 0.7938], ["O", 0.8716, 0.8892, 0.9777], ["O", 0.745, 0.9409, 0.5411]]}, "definitions": "The barrier for holes is the channel's valence edge less the insulator's, and that for electrons is the insulator's conduction edge less the channel's. By our own rule, the glass's valence edge passes over one filled level for every 20 anions, which in oxides usually puts it 0.2 to 0.7 eV under the highest, and with nitrogen can put it further. Its conduction edge passes over up to as many empty levels that are spread over fewer than ten atoms.", "run_times": ["r²SCAN and HSE06 on the channel's crystal in our DFT code (8 atoms): 46 s on 16 vCPUs (Intel Xeon).", "melt, quench and vibrations of the glass with PET-MAD, 6 runs (93 atoms): 707 to 1,874 s each on 4 vCPUs (AMD EPYC, Intel Xeon).", "r²SCAN relaxation of the glass in our DFT code, 6 runs (93 atoms): 169 to 746 s each on 16 vCPUs (AMD EPYC, Intel Xeon).", "levels of the glass in our DFT code, once with HSE06 and twice with dielectric-dependent PBE0, 6 runs (93 atoms): 213 to 417 s each on 16 vCPUs (AMD EPYC, Intel Xeon).", "melt and quench of the insulator on the channel with PET-MAD, 10 runs (216 atoms): 436 to 1,145 s each on 16 vCPUs (AMD EPYC, Intel Xeon).", "r²SCAN relaxation of the stack in our DFT code, 10 runs (216 atoms): 222 to 1,142 s each on 16 vCPUs (AMD EPYC, Intel Xeon)."]}